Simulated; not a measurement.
{"formula": "HgC2NH2I2", "space_group": "P-1", "property": "effective masses", "method": {"name": "r²SCAN+rVV10 without spin–orbit coupling or phonons, as the bare bands' conductivity masses, averaged over each edge's carriers at 300 K", "program": "The DFT code and BoltzTraP2 26.3.1", "known_error": "We have no test on crystals of molecules, whose masses depend strongly on the functional, and whose real carriers often hop as small polarons."}, "notes": ["A carrier's mass is the harmonic mean over directions.", "The distance to the next band is the least at one k-point, among the states within 0.1 eV of the edge.", "Spin–orbit coupling on its heavy atoms can change the masses markedly.", "Coordinates of k are in the reciprocal axes of the conventional cell.", "The remaining notes are on the crystal's structure and ground state.", "In a crystal of molecules, the gap in r²SCAN+rVV10 was typically 35 to 45% narrower than by G₀W₀ in our tests.", "With spin–orbit coupling a gap in r²SCAN+rVV10 is usually too narrow, so it needn't be nearer the real one than the gap without."], "caution": "Some of these results are doubtful; see the notes after them.", "values": {"electron_mass_mₑ": 1.6, "electron_masses_by_direction_mₑ": {"at 6° from [11−1]": 0.64, "at 19° from b": 3.4, "at 19° from [111]": 15}, "electron_density_of_states_mass_mₑ": 5.4, "effective_density_of_conduction_states_at_300_K_per_cm3": 3.1e+20, "conduction_bottom_at": "near k = (0.2, 0.33, −0.4)", "distance_to_the_next_conduction_band_eV": 0.23, "hole_mass_mₑ": 2.1, "hole_masses_by_direction_mₑ": {"at 18° from the normal to the ac plane": 1.2, "at 25° from [1−10]": 1.9, "at 13° from c": 8.2}, "hole_density_of_states_mass_mₑ": 2.5, "effective_density_of_valence_states_at_300_K_per_cm3": 1e+20, "valence_top_at": "zone-boundary point k = (−0.5, 0.5, 0.5)", "distance_to_the_next_valence_band_eV": 0.04}, "structure": {"cell": {"a": 6.975, "b": 6.984, "c": 8.396, "alpha": 95.87, "beta": 110.03, "gamma": 112.63}, "sites": [["Hg", "2i", 0.1018, 0.2795, 0.3937], ["C", "2i", 0.3254, 0.8356, 0.006], ["C", "2i", 0.4619, 0.0635, 0.8521], ["N", "2i", 0.289, 0.9, 0.8595], ["H", "2i", 0.1832, 0.702, 0.0107], ["H", "2i", 0.4316, 0.1145, 0.7319], ["I", "2i", 0.0528, 0.7614, 0.3551], ["I", "2i", 0.3479, 0.3647, 0.2072]], "relaxed_in": "r²SCAN+rVV10", "starting_structure": "a measured one from the Crystallography Open Database"}, "ground_state": {"method": "r²SCAN+rVV10", "program": "dft", "energy_above_hull_meV_per_atom": 188, "magnetic_order": "none"}, "notes_on_the_results": {"notes": ["HSE06 puts the conduction bottom near k = (0.15, 0.19, −0.55), so the electrons' masses may differ from these."]}, "run_times": {"this_property": ["r²SCAN+rVV10 single point with band energies, 6 runs (16 atoms, 36 k-points): from 6 s (bands at 1 k-point) to 20 s (bands at 320 k-points) on 16 vCPUs (AMD EPYC), summing to 82 s.", "BoltzTraP2, band interpolation and Boltzmann transport (16 atoms, 8 bands, 629 irreducible k-points): 10 s on 4 vCPUs (AMD EPYC).", "Together these used 23 vCPU-minutes."]}}